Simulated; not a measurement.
{"formula": "MnC6O6N2H6S2F6", "space_group": "P-1", "property": "magnetocrystalline anisotropy and orbital moments", "method": {"name": "r²SCAN with spin–orbit coupling, in the projected form, by second variation", "program": "dft", "known_error": "On insulators with first-row d³ or high-spin d⁵ ions in our tests, it missed the measured anisotropy by up to 0.35 meV per magnetic atom. On eight of those in the DFT code, second variation missed by up to 0.13 meV, which was half of that crystal's measured value, and gave the wrong sign for one with a tiny anisotropy. r²SCAN has no unique form for spins that can tilt. On 60 random magnets with small cells, in the DFT code but with older PAW data and coarser k-meshes, the spin–orbit part in its multicollinear form, which we trust less, differed from the projected form's by a median of 21%, and had the other sign for 6. In the projected form, second variation came within 10% of self-consistent runs for 56 of the 58 of those that had both."}, "notes": ["These values belong to the calculated collinear order, which may well not be the real one, and another order would have others.", "The anisotropy is for 0 K, and includes the dipolar energy.", "The remaining notes are on the crystal's structure and ground state.", "In our tests on oxides of divalent Mn or Ni, the gap in r²SCAN with a U was mostly too narrow, by up to 1.8 eV.", "r²SCAN+U+rVV10 can choose the wrong magnetic order, or give one to a crystal that really has none."], "caution": "Some of these results are doubtful; see the notes after them.", "structure": {"cell": {"a": 5.145, "b": 8.052, "c": 8.823, "alpha": 77.67, "beta": 75.42, "gamma": 75.4}, "sites": [["Mn", "1a", 0, 0, 0], ["C", "2i", 0.0794, 0.2991, 0.1617], ["C", "2i", 0.2306, 0.4123, 0.1906], ["C", "2i", 0.4168, 0.7813, 0.4259], ["O", "2i", 0.2153, 0.8246, 0.1738], ["O", "2i", 0.3384, 0.3712, 0.8206], ["O", "2i", 0.3844, 0.0547, 0.8488], ["N", "2i", 0.0358, 0.7924, 0.8665], ["H", "2i", 0.1272, 0.4651, 0.2993], ["H", "2i", 0.2414, 0.5197, 0.0921], ["H", "2i", 0.4376, 0.3401, 0.2001], ["S", "2i", 0.4883, 0.7941, 0.2088], ["F", "2i", 0.2755, 0.932, 0.4694], ["F", "2i", 0.2726, 0.6584, 0.4963], ["F", "2i", 0.3458, 0.2608, 0.5255]], "relaxed_in": "r²SCAN+U+rVV10 (U = 1.7 eV on Mn)", "starting_structure": "a measured one from the Crystallography Open Database"}, "values": {"anisotropy_constant_MJ_per_m3": 0.014, "anisotropy_energy_meV_per_magnetic_atom": 0.03, "easy_axis": "[1 0 −0.12]", "hard_axis": "[−0.42 1 0.91]", "direction_is_clear_of_the_known_error": false, "spin_magnetisation_T": 0.17}, "ground_state": {"method": "r²SCAN+U+rVV10", "program": "dft", "energy_above_hull_meV_per_atom": 286, "magnetic_order": "ferromagnetic", "kind_of_order_is_decided_in_this_method": false}, "notes_on_the_results": {"notes": ["Spin–orbit coupling is added to the collinear state by second variation. In r²SCAN the spin moments within atomic spheres are Mn 4.25 μB. This calculation leaves out the U, so its moments and gap differ from the ground state's. Without spin–orbit coupling, and on a rough k-mesh, the gap is about 3.7 eV.", "The easiest direction comes out as [1 0 −0.12]. Spins along [−0.27 1 −0.88] cost 0.0295 meV per magnetic atom more, and along [−0.42 1 0.91], the hardest, 0.0360. The barrier between the first two is K = 0.0140 MJ/m³. K is less than semilocal functionals usually miss by in an insulator, so which direction is easier isn't settled.", "In meV per magnetic atom, the energy along [−0.27 1 −0.88] less that along [1 0 −0.12] is made of +0.0092 from spin–orbit coupling in second variation and +0.0204 from the dipolar fields between the atoms (without a sample's shape). Half the change in each element's spin–orbit energy is Mn +0.0052, C +0.0016, O +0.0013, N −0.0005, H +0.0000, S +0.0015, F +0.0000. That splits what two elements cause together equally between them, and would add up to the first part if second order were exact.", "Orbital moments projected on orthogonalised (Löwdin) atomic orbitals are all under 0.002 μB.", "The anisotropy field 2|K|/M would be 0.204 T and the hardness 0.77, but no field, magnetic hardness or energy product is given as a value, since K's sign isn't settled.", "The dipolar part is summed over the spin density of the run without spin–orbit coupling. It leaves out each atom's field on itself, taking an atom to be all the points that lie nearest to it. With touching spheres as the atoms, it would be +0.0210 meV per magnetic atom, in place of +0.0204.", "In its projected form, r²SCAN sees the spin density only along the direction that is being tested, so a tilt of the spins away from that direction has no exchange field.", "The finest k-mesh has 288 points, with a smearing of 0.05 eV. The directions are compared by their free energies at that smearing. The PAW data and the cutoff, of 627 eV, are the defaults of the DFT code.", "The remaining notes are on the crystal's structure and ground state.", "The crystal's relaxation moved far from the starting structure.", "Its volume ends 9% smaller and its cell's c ends 10% shorter than in the measured structure from which it began. The calculation leaves out thermal and zero-point expansion.", "The magnetic order is undecided, since the lowest states are too close to rank with confidence.", "The gap depends on the order: in r²SCAN+U+rVV10 and on the same k-points, another state, with opposed spins and no net moment, has a gap that is 0.16 eV wider."]}, "run_times": {"this_property": ["r²SCAN single point (29 atoms, 36 k-points, spin-polarised): 52 s on 4 vCPUs (Intel Xeon).", "NumPy and SciPy, dipolar sum over the spin density: 36 s on 4 vCPUs (Intel Xeon).", "r²SCAN single point with force-theorem magnetic anisotropy, continued from the converged state, 2 runs (29 atoms, 36 k-points, spin-polarised): 2.0 min and 6.4 min (288-point k-mesh for the non-self-consistent bands) on 4 vCPUs (Intel Xeon).", "Together these used 39 vCPU-minutes."]}}